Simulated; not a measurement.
{"formula": "TiICl2", "space_group": "P-1", "property": "magnetic ground state among collinear orders", "method": {"name": "r²SCAN+U+rVV10 (U = 1.4 eV on Ti)", "program": "dft", "known_error": "On oxides and halides with a U in our tests, it told rightly whether a magnet has a net moment or is an antiferromagnet in 158 of 184, missed measured ordered moments by 0.3 μB on average, and gave an order to 10 of 11 that really have none. Its competing phases and elements may have used any of our builds. Put on one zero, their energies agreed within 0.13 meV per atom in nine of ten, but about one magnetic run in fifty ended in another state."}, "notes": ["The moments are spins alone, and a site's is that within a sphere whose radius is about 0.4 of its atom's shortest bond.", "The values with spin–orbit coupling rest on a further run, with no atom moved and the spins started along c. All the others leave it out.", "In our tests on five chlorides and bromides, the gap in r²SCAN with a U was up to 1.5 eV too narrow.", "A U can give moments to a compound with one d electron that really has none, as it does the metal SrVO₃, and VO₂, whose ions really pair."], "caution": "Some of these results are doubtful; see the notes after them.", "values": {"magnetic_order": "ferromagnetic", "kind_of_order_is_decided_in_this_method": false, "net_moment_μB_per_formula_unit": 1.0, "magnetisation_T": 0.099, "site_moments_μB": {"Ti": 0.84}, "with_spin_orbit": {"sizes_of_spin_moments_μB": {"Ti": 0.84}, "net_spin_moment_μB_per_formula_unit": 1.0}, "without_it_on_the_same_k_points": {"sizes_of_spin_moments_μB": {"Ti": 0.84}, "net_spin_moment_μB_per_formula_unit": 1.0}, "list_of_orders": [{"order": "parallel spins", "energy_meV_per_magnetic_atom": 0}, {"order": "spins opposed in none of the Ti–Ti pairs at 3.65 Å, all at 6.36 Å and none at 6.72 Å", "energy_meV_per_magnetic_atom": 0.2}, {"order": "spins opposed in half of the Ti–Ti pairs at 3.65 Å, none at 6.36 Å and all at 6.72 Å", "energy_meV_per_magnetic_atom": 0.6}, {"order": "spins opposed in half of the Ti–Ti pairs at 3.65 Å, all at 6.36 Å and all at 6.72 Å", "energy_meV_per_magnetic_atom": 0.8}, {"order": "spins opposed in all of the Ti–Ti pairs at 3.65 Å, none at 6.36 Å and all at 6.72 Å", "energy_meV_per_magnetic_atom": 1.2}]}, "structure": {"cell": {"a": 6.17, "b": 6.722, "c": 7.315, "alpha": 63.55, "beta": 66.81, "gamma": 62.92}, "sites": [["Ti", "2i", 0.1685, 0.1631, 0.5002], ["I", "2i", 0.2449, 0.5941, 0.2459], ["Cl", "2i", 0.0613, 0.7921, 0.7205], ["Cl", "2i", 0.4362, 0.0526, 0.7167]], "relaxed_in": "r²SCAN+U+rVV10 (U = 1.4 eV on Ti)", "starting_structure": "a calculated one, made by putting other elements into a structure from the Materials Project or the Crystallography Open Database and relaxing it with the learned potential PET-OMat"}, "ground_state": {"method": "r²SCAN+U+rVV10", "program": "dft", "energy_above_hull_meV_per_atom": 9}, "notes_on_the_results": {"notes": ["By their coarse meshes of k-points, the list's energies can be several meV off.", "The magnetic order is undecided, since the lowest states are too close to rank with confidence. One of them has opposed spins and no net moment, and the values are for another.", "This is the lowest state found from 23 collinear starts. The list's distances and energies, per Ti, are from rougher runs with fewer k-points, on the structure relaxed from parallel spins. With the two compared states relaxed and with the full k-points, the best other state lies 0.2 meV per Ti higher. The gap depends on the order: in r²SCAN+U+rVV10 and on the same k-points, another state, with opposed spins and no net moment, has a gap that is 0.07 eV wider. In the rougher runs, an opposed order at +1.2 meV per Ti has a gap in r²SCAN+U+rVV10 that is 0.17 eV wider than parallel spins'. The list leaves out further states, from +0.8 up.", "The electrons with a U may settle in several states, and this is the lowest that a search found in this cell. A run that starts from free atoms' orbitals, with high parallel spins, ends instead in another insulating state. That lies 6 meV per atom above the lowest state that a search of the orbitals finds, with both on a starting guess that a learned potential had relaxed and DFT hadn't."]}}